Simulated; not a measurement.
{"formula": "Li6B4O9", "space_group": "P2_1/c", "property": "electric field gradients and quadrupole couplings", "method": {"name": "r²SCAN", "program": "dft", "known_error": "In our tests on 74 crystals, 83 quadrupole couplings of various elements lay typically 10% from the measured ones, and within 25% four times in five, though small ones can be far off."}, "notes": ["The gradients are for atoms at rest. Vzz is the tensor's principal value of largest size. A coupling is the size of eQVzz/h, for the isotope's tabulated quadrupole moment Q (Stone, IAEA, INDC(NDS)-0833, 2021). A site's number counts its element's sites in the structure's order.", "The remaining notes are on the crystal's structure and ground state.", "The gap in r²SCAN is typically 20 to 30% too narrow, by our tests."], "caution": "Some of these results are doubtful; see the notes after them.", "structure": {"cell": {"a": 3.301, "b": 23.332, "c": 9.555, "beta": 107.09}, "sites": [["Li", "4e", 0.1284, 0.2065, 0.3026], ["Li", "4e", 0.129, 0.5575, 0.4592], ["Li", "4e", 0.248, 0.0417, 0.4895], ["Li", "4e", 0.305, 0.7038, 0.6487], ["Li", "4e", 0.3526, 0.143, 0.0226], ["Li", "4e", 0.3644, 0.6199, 0.1815], ["B", "4e", 0.3756, 0.1479, 0.5645], ["B", "4e", 0.369, 0.586, 0.7028], ["B", "4e", 0.4218, 0.2429, 0.083], ["B", "4e", 0.496, 0.0234, 0.2376], ["O", "4e", 0.2166, 0.1405, 0.4208], ["O", "4e", 0.244, 0.6242, 0.5942], ["O", "4e", 0.2673, 0.2316, 0.9387], ["O", "4e", 0.3151, 0.5281, 0.6627], ["O", "4e", 0.3378, 0.5263, 0.1171], ["O", "4e", 0.446, 0.0979, 0.6505], ["O", "4e", 0.4632, 0.0692, 0.1456], ["O", "4e", 0.4826, 0.1995, 0.6383], ["O", "4e", 0.4684, 0.7015, 0.3125]], "relaxed_in": "r²SCAN", "starting_structure": "a measured one from the Crystallography Open Database"}, "values": {"sites": {"Li1": {"Vzz_1e21_V_per_m2": 0.061, "asymmetry": 0.81, "isotope": "7Li", "quadrupole_coupling_size_MHz": 0.059, "highest_NQR_line_MHz": 0.033}, "Li2": {"Vzz_1e21_V_per_m2": -0.158, "asymmetry": 0.98, "isotope": "7Li", "quadrupole_coupling_size_MHz": 0.153, "highest_NQR_line_MHz": 0.088}, "Li3": {"Vzz_1e21_V_per_m2": 0.083, "asymmetry": 0.43, "isotope": "7Li", "quadrupole_coupling_size_MHz": 0.08, "highest_NQR_line_MHz": 0.041}, "Li4": {"Vzz_1e21_V_per_m2": 0.072, "asymmetry": 0.46, "isotope": "7Li", "quadrupole_coupling_size_MHz": 0.069, "highest_NQR_line_MHz": 0.036}, "Li5": {"Vzz_1e21_V_per_m2": -0.085, "asymmetry": 0.53, "isotope": "7Li", "quadrupole_coupling_size_MHz": 0.083, "highest_NQR_line_MHz": 0.043}, "Li6": {"Vzz_1e21_V_per_m2": 0.128, "asymmetry": 0.53, "isotope": "7Li", "quadrupole_coupling_size_MHz": 0.124, "highest_NQR_line_MHz": 0.065}, "B1": {"Vzz_1e21_V_per_m2": 2.59, "asymmetry": 0.52, "Vzz_axis": "at 90° to its shortest bond (to O)", "isotope": "11B", "quadrupole_coupling_size_MHz": 2.54, "highest_NQR_line_MHz": 1.33}, "B2": {"Vzz_1e21_V_per_m2": 2.59, "asymmetry": 0.43, "Vzz_axis": "at 90° to its shortest bond (to O)", "isotope": "11B", "quadrupole_coupling_size_MHz": 2.54, "highest_NQR_line_MHz": 1.31}, "B3": {"Vzz_1e21_V_per_m2": 2.62, "asymmetry": 0.59, "Vzz_axis": "at 90° to its shortest bond (to O)", "isotope": "11B", "quadrupole_coupling_size_MHz": 2.57, "highest_NQR_line_MHz": 1.36}, "B4": {"Vzz_1e21_V_per_m2": 2.61, "asymmetry": 0.62, "Vzz_axis": "at 90° to its shortest bond (to O)", "isotope": "11B", "quadrupole_coupling_size_MHz": 2.56, "highest_NQR_line_MHz": 1.36}, "O1": {"Vzz_1e21_V_per_m2": -7.09, "asymmetry": 0.42, "isotope": "17O", "quadrupole_coupling_size_MHz": 4.39, "highest_NQR_line_MHz": 1.28}, "O2": {"Vzz_1e21_V_per_m2": -6.66, "asymmetry": 0.56, "isotope": "17O", "quadrupole_coupling_size_MHz": 4.12, "highest_NQR_line_MHz": 1.17}, "O3": {"Vzz_1e21_V_per_m2": -6.44, "asymmetry": 0.61, "isotope": "17O", "quadrupole_coupling_size_MHz": 3.99, "highest_NQR_line_MHz": 1.12}, "O4": {"Vzz_1e21_V_per_m2": 8.59, "asymmetry": 0.54, "isotope": "17O", "quadrupole_coupling_size_MHz": 5.31, "highest_NQR_line_MHz": 1.52}, "O5": {"Vzz_1e21_V_per_m2": -6.31, "asymmetry": 0.56, "isotope": "17O", "quadrupole_coupling_size_MHz": 3.9, "highest_NQR_line_MHz": 1.11}, "O6": {"Vzz_1e21_V_per_m2": 9.23, "asymmetry": 0.54, "isotope": "17O", "quadrupole_coupling_size_MHz": 5.71, "highest_NQR_line_MHz": 1.63}, "O7": {"Vzz_1e21_V_per_m2": -6.52, "asymmetry": 0.63, "isotope": "17O", "quadrupole_coupling_size_MHz": 4.03, "highest_NQR_line_MHz": 1.13}, "O8": {"Vzz_1e21_V_per_m2": 8.63, "asymmetry": 0.41, "isotope": "17O", "quadrupole_coupling_size_MHz": 5.34, "highest_NQR_line_MHz": 1.55}, "O9": {"Vzz_1e21_V_per_m2": -6.16, "asymmetry": 0.63, "isotope": "17O", "quadrupole_coupling_size_MHz": 3.81, "highest_NQR_line_MHz": 1.07}}}, "ground_state": {"method": "r²SCAN", "program": "dft", "energy_above_hull_meV_per_atom": 8, "magnetic_order": "none"}, "notes_on_the_results": {"notes": ["By Löwdin's projections, B2's p orbital along the axis of Vzz holds 0.53 electrons, and the two across it 0.63 each on average; B3's p orbital along the axis of Vzz holds 0.56 electrons, and the two across it 0.64 each on average; B4's p orbital along the axis of Vzz holds 0.57 electrons, and the two across it 0.64 each on average. These counts move charge from anions to cations, so they compare only between sites with like neighbours, and to about 0.03 electron. In our tests an imbalance of under 0.2 electron followed the gradient poorly.", "Where the asymmetry is near 1, Vzz's sign and axis say little."]}, "run_times": {"this_property": ["r²SCAN single point with electric field gradients (76 atoms, 54 k-points): 28 s on 16 vCPUs (AMD EPYC).", "r²SCAN single point (76 atoms, 54 k-points): 59 s on 16 vCPUs (AMD EPYC).", "Together these used 23 vCPU-minutes."]}}